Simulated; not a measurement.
{"formula": "Fe3(PO4)2·8H2O", "space_group": "C2/m", "property": "magnetic ground state among collinear orders", "method": {"name": "r²SCAN+U+rVV10 (U = 2.5 eV on Fe)", "program": "dft", "known_error": "On oxides and halides with a U in our tests, it told rightly whether a magnet has a net moment or is an antiferromagnet in 158 of 184, missed measured ordered moments by 0.3 μB on average, and gave an order to 10 of 11 that really have none. Its competing phases and elements may have used one too. Put on one zero, their energies agreed within 0.13 meV per atom in nine of ten, but about one magnetic run in fifty ended in another state."}, "notes": ["The moments are spins alone, and a site's is that within a sphere whose radius is about 0.4 of its atom's shortest bond.", "A label such as Fe1 counts that element's sites, in the structure's order.", "In our tests on oxides, the gap in r²SCAN with a U missed measured ones by 0.5 eV on average, and was about as often too wide as too narrow."], "caution": "Some of these results are doubtful; see the notes after them.", "values": {"magnetic_order": "ferrimagnetic", "kind_of_order_is_decided_in_this_method": false, "net_moment_μB_per_formula_unit": 4.0, "magnetisation_T": 0.16, "site_moments_μB": {"Fe1": 3.43, "Fe2": [3.49, -3.49], "O1": 0.03}, "list_of_orders": [{"order": "spins opposed in all of the Fe2–Fe2 pairs at 2.98 Å, none of the Fe1–Fe1 pairs at 4.69 Å, all of the Fe1–Fe2 pairs at 5.05 Å and half at 5.23 Å", "energy_meV_per_magnetic_atom": -3.3}, {"order": "the ground state's order (spins opposed in all of the Fe2–Fe2 pairs at 2.98 Å, none of the Fe1–Fe1 pairs at 4.69 Å, half of the Fe1–Fe2 pairs at 5.05 Å and half at 5.23 Å)", "energy_meV_per_magnetic_atom": -3.3}, {"order": "spins opposed in all of the Fe2–Fe2 pairs at 2.98 Å, none of the Fe1–Fe1 pairs at 4.69 Å, none of the Fe1–Fe2 pairs at 5.05 Å and half at 5.23 Å", "energy_meV_per_magnetic_atom": -3.2}, {"order": "parallel spins", "energy_meV_per_magnetic_atom": 0}]}, "structure": {"cell": {"a": 10.027, "b": 13.078, "c": 4.693, "beta": 104.25}, "sites": [["Fe", "2a", 0, 0, 0], ["Fe", "4g", 0, 0.3862, 0], ["H", "8j", 0.0399, 0.2137, 0.2894], ["H", "8j", 0.1295, 0.0845, 0.6343], ["H", "8j", 0.1317, 0.2971, 0.49], ["H", "8j", 0.1905, 0.1318, 0.9463], ["P", "4i", 0.3135, 0, 0.3753], ["O", "4i", 0.1563, 0, 0.3676], ["O", "4i", 0.3919, 0, 0.6985], ["O", "8j", 0.103, 0.1196, 0.7984], ["O", "8j", 0.1045, 0.2695, 0.29], ["O", "8j", 0.157, 0.4014, 0.7803]], "relaxed_in": "r²SCAN+U+rVV10 (U = 2.5 eV on Fe)", "starting_structure": "a measured one from the Crystallography Open Database"}, "measured": ["The measured magnetic order is antiferromagnetic, by neutron diffraction (quoted by Poienar et al., Materials, 2022).", "A real order can be non-collinear, or repeat over a longer distance than any of the few arrangements that are calculated."], "ground_state": {"method": "r²SCAN+U+rVV10", "program": "dft", "energy_above_hull_meV_per_atom": 0}, "notes_on_the_results": {"notes": ["By their coarse meshes of k-points, the list's energies can be several meV off.", "The magnetic order is undecided, since the lowest states are too close to rank with confidence. One of them has opposed spins and no net moment, and the values are for another. Spins are opposed in all of the Fe2–Fe2 pairs at 2.98 Å.", "This is the lowest state found from 14 collinear starts. The list's distances and energies, per Fe, are from rougher runs with fewer k-points, on the structure relaxed from parallel spins. With the two compared states relaxed and with the full k-points, this state lies 3.3 meV per Fe below parallel spins. In rougher runs, whose k-points may differ, another magnetic order has nearly the lowest one's energy, and a gap in r²SCAN+U+rVV10 that is about 0.4 eV narrower. The list leaves out further states, from −2.5 up.", "The electrons with a U may settle in several states, and this is the lowest that a search found in this cell."]}}